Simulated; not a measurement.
{"formula": "CsUVO6", "space_group": "P2_1/c", "property": "surface energy and band edges", "of": {"face": "(0 2 1)", "termination": "half a plane of O, with Cs at 0.41 Å beneath it as cut"}, "method": {"name": "r²SCAN on a slab, with HSE06 for the band edges that are marked so", "program": "dft", "known_error": "In our tests on ten faces, ionisation energies were on average 0.4 eV off in HSE06 and 0.8 in r²SCAN, and up to 1.1 and 1.7 too low (MgO), and seven faces' affinities 0.3 and 0.4 eV off on average, and up to 0.9 and 1.2; the surface energy is untested."}, "notes": ["The band edges are the crystal's own, and leave out the face's states in the gap.", "The cut leaves half of one plane on each side, and a face that ends in a whole plane can have very different values.", "The cut breaks 12.2 Cs–O (3.13 to 3.57 Å), 3.7 U–O (2.37 Å) and 2.4 V–O (1.80 to 1.89 Å) bonds per nm², for the two new faces together.", "The slab is bare and stoichiometric. A learned potential (PET-OMat) chose its cut and starting positions, from which r²SCAN relaxed it, with its middle held. A reconstruction may have been missed.", "The remaining notes are on the crystal's structure and ground state.", "Where empty 5f levels set the gap, that in r²SCAN can be far narrower than a hybrid functional's, and we haven't tested it against measurement.", "With spin–orbit coupling a gap in r²SCAN is usually too narrow, so it needn't be nearer the real one than the gap without."], "caution": "The crystal's structure or ground state is in some doubt; see the notes after the results.", "structure": {"cell": {"a": 7.443, "b": 8.424, "c": 10.529, "beta": 105.81}, "sites": [["Cs", "4e", 0.0378, 0.2306, 0.3641], ["U", "4e", 0.4873, 0.021, 0.1806], ["V", "4e", 0.3963, 0.6481, 0.9439], ["O", "4e", 0.1762, 0.6327, 0.9301], ["O", "4e", 0.2403, 0.0639, 0.1236], ["O", "4e", 0.2667, 0.023, 0.7613], ["O", "4e", 0.4234, 0.7091, 0.7841], ["O", "4e", 0.466, 0.0595, 0.3938], ["O", "4e", 0.4682, 0.6566, 0.5055]], "relaxed_in": "r²SCAN", "starting_structure": "a measured one from the Crystallography Open Database", "slab": {"atoms": 180, "thickness_A": 19.4, "surface_cell": {"a": 7.44, "b": 22.01, "gamma": 94.4}}}, "values": {"surface_energy_J_per_m2": 0.59, "ionisation_energy_eV": 6.36, "electron_affinity_eV": 3.93, "ionisation_energy_hse06_eV": 7.17, "electron_affinity_hse06_eV": 3.26, "gap_at_face_eV": 1.57, "filled_surface_states_above_valence_top_eV": 0.72, "empty_surface_states_below_conduction_bottom_eV": 0.14, "tensile_surface_stress_averaged_over_directions_N_per_m": 0.3, "outer_atoms_move_out_from_slab_middle_A": {"O": {"least": -0.23, "greatest": -0.12}}}, "ground_state": {"method": "r²SCAN", "program": "dft", "energy_above_hull_meV_per_atom": 0, "magnetic_order": "none"}, "notes_on_the_results": {"notes": ["The band edges in HSE06 rest on its gap for the crystal, of 3.91 eV. Spin–orbit coupling, which is left out, may narrow this gap, as it does those of UO₃'s forms by 0.4 to 1.0 eV (Wei et al., 2025). Without it, HSE06's gaps for four of those are 0.3 to 1.3 eV wider than the measured ones. A uranyl group also absorbs light from about 2.5 eV (Skrodzki et al., 2018, Sci. Rep. 8, 11629), by an excitation within the group, which a band gap leaves out.", "The values leave out spin–orbit coupling, which takes the crystal's gap from 2.43 to 2.06 eV, and can move both band edges.", "Another cut of this face gives 0.54 J/m².", "The remaining notes are on the crystal's structure and ground state.", "Learned potentials relaxed some other structures of this formula and put them higher, and DFT didn't calculate them, so one may still be lower.", "The ground state's band edges weren't searched for again with spin–orbit coupling, so its gap with that may be too wide."]}, "run_times": {"this_property": ["The learned potential PET-OMat, first guess at the structure, which DFT may not use (36 atoms): 10 s on 4 vCPUs (Intel Xeon).", "The learned potential PET-OMat, screening and relaxations of candidate slabs, 4 runs: from 3.6 min (at most 128 atoms, 1 face) to 15 min (at most 128 atoms, 14 faces) on 16 vCPUs, summing to 29 min.", "r²SCAN relaxation in a fixed cell, 12 runs (cell with vacuum): from 35 s (72 atoms, 4 k-points, 5 steps) to 4.2 min (180 atoms, 3 k-points, 8 steps) on 16 vCPUs (AMD EPYC), summing to 19 min.", "r²SCAN single point, 20 runs: from 11 s (36 atoms, 24 k-points) to 1.8 min (180 atoms, 3 k-points, cell with vacuum) on 16 vCPUs (AMD EPYC), summing to 15 min.", "r²SCAN single point (36 atoms, 21 k-points): 27 s on 4 vCPUs (AMD EPYC).", "r²SCAN single point with band energies, 6 runs (cell with vacuum): from 88 s (108 atoms, 6 k-points, bands at 14 k-points) to 4.1 min (180 atoms, 3 k-points, bands at 11 k-points) on 16 vCPUs (AMD EPYC), summing to 16 min.", "r²SCAN single point with band energies, 2 runs (36 atoms, bands at 1 k-point): 19 s (12 k-points) and 21 s (18 k-points) on 4 vCPUs (AMD EPYC).", "HSE06 single point with band energies (36 atoms, 18 k-points, bands at 1 k-point): 3.7 min on 32 vCPUs (AMD EPYC).", "HSE06 single point, 6 runs (cell with vacuum): from 30 min (72 atoms, 4 k-points) to 1.8 h (108 atoms, 2 k-points) on 32 vCPUs, summing to 5.7 h.", "Together these used 204 vCPU-hours.", "These runs were for 6 cuts of its faces together."]}}